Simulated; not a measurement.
{"formula": "BaSn", "space_group": "Cmcm", "property": "Seebeck coefficient against doping and temperature", "of": {"carriers": "holes"}, "method": {"name": "Boltzmann equation at a constant relaxation time, on HSE06's bands with spin–orbit coupling, as our own script fitted them to its levels and r²SCAN's", "program": "The DFT code and BoltzTraP2 26.3.1", "known_error": "In our tests on five undoped semimetals at 300 K, it had the wrong sign in two, and missed the measured coefficients by 8 to 79 μV/K, while it gave another, Fe₂VAl, a false gap of about 1 eV. In later tests with the DFT code on ScAs and WSi₂, whose bands overlap by over 1 eV, it had the right signs, and missed their small coefficients by up to 7 μV/K. Our only test on a doped crystal whose bands overlap by over 0.1 eV in r²SCAN was Cu₃SbSe₄, which is really a semiconductor, and there it missed measured coefficients by up to 370 μV/K."}, "notes": ["BoltzTraP2 interpolated the bands from 795 k-points that symmetry leaves distinct, and misses further points near the edges by about 7 meV.", "Each mass is that of one parabolic band with as many holes and the same conductivity or Seebeck coefficient. Those are of the holes alone, and count the undoped crystal's own among them.", "The values without an axis are for grains of all orientations side by side.", "While one sign of carrier conducts, the coefficient depends on how the relaxation time changes with energy, and not on its length. The second set of values has scattering in proportion to the density of states, which in doped crystals missed measurements by more, nearly always falling short, and sometimes had the wrong sign. Among undoped semimetals it had the measured sign in CoSi, NbP, NbAs, TaAs and ScAs, but on r²SCAN's bands not in Fe₂VAl.", "Doping only moves the Fermi level in the static crystal's bands, which is crude at 10²¹ per cm³. Phonon drag and polarons are left out, and whether the crystal can be so doped or so heated isn't calculated."], "caution": "Some of these results are doubtful; see the notes after them.", "values": {"net_doping_per_cm3": [1e+18, 1e+19, 1e+20, 1e+21], "seebeck_coefficient_microvolt_per_K": {"300 K": [-3, -3, -2, 6], "600 K": [-6, -5, -3, 10], "900 K": [-12, -11, -8, 11]}, "seebeck_coefficient_with_scattering_by_density_of_states_microvolt_per_K": {"300 K": [16, 16, 18, -15], "600 K": [37, 37, 36, -5], "900 K": [43, 43, 41, 7]}, "seebeck_coefficient_by_axis_microvolt_per_K": {"a": {"300 K": [5, 5, 5, 18], "600 K": [15, 15, 15, 30], "900 K": [25, 26, 27, 38]}, "b": {"300 K": [-48, -48, -48, 14], "600 K": [-96, -95, -93, 2], "900 K": [-132, -132, -130, -37]}, "c": {"300 K": [-2, -2, -1, -3], "600 K": [-5, -5, -2, -5], "900 K": [-15, -15, -12, -8]}}, "conductivity_over_relaxation_time_1e18_per_ohm_m_s": {"300 K": [59, 59, 58, 71], "600 K": [60, 60, 60, 69], "900 K": [64, 63, 63, 69]}, "conductivity_over_relaxation_time_by_axis_1e18_per_ohm_m_s": {"a": {"300 K": [61, 61, 62, 89], "600 K": [61, 62, 63, 89], "900 K": [64, 64, 66, 91]}, "b": {"300 K": [14, 13, 12, 7.1], "600 K": [15, 15, 13, 7.3], "900 K": [17, 17, 15, 8.0]}, "c": {"300 K": [100, 100, 100, 120], "600 K": [100, 100, 100, 110], "900 K": [110, 110, 110, 110]}}, "undoped_seebeck_coefficient_microvolt_per_K": {"300 K": -3, "600 K": -6, "900 K": -12}, "undoped_seebeck_coefficient_with_scattering_by_density_of_states_microvolt_per_K": {"300 K": 16, "600 K": 37, "900 K": 43}, "undoped_seebeck_coefficient_by_axis_microvolt_per_K": {"a": {"300 K": 5, "600 K": 15, "900 K": 25}, "b": {"300 K": -48, "600 K": -96, "900 K": -132}, "c": {"300 K": -2, "600 K": -5, "900 K": -15}}, "undoped_conductivity_over_relaxation_time_1e18_per_ohm_m_s": {"300 K": 59, "600 K": 60, "900 K": 64}, "undoped_conductivity_over_relaxation_time_by_axis_1e18_per_ohm_m_s": {"a": {"300 K": 61, "600 K": 61, "900 K": 64}, "b": {"300 K": 14, "600 K": 15, "900 K": 17}, "c": {"300 K": 100, "600 K": 100, "900 K": 110}}, "undoped_carriers_of_each_sign_per_cm3": {"300 K": 2.9e+20, "600 K": 3.3e+20, "900 K": 4e+20}, "fermi_level_below_the_valence_band_top_eV": {"300 K": [0.23, 0.23, 0.25, 0.49], "600 K": [0.24, 0.24, 0.26, 0.48], "900 K": [0.26, 0.26, 0.28, 0.48]}, "conductivity_mass_in_electron_masses": {"300 K": [0.2, 0.2, 0.21, 0.4], "600 K": [0.23, 0.23, 0.24, 0.42], "900 K": [0.26, 0.26, 0.27, 0.44]}, "seebeck_mass_in_electron_masses": {"300 K": [0.41, 0.41, 0.4, 0.21], "600 K": [0.42, 0.42, 0.41, 0.23], "900 K": [0.41, 0.41, 0.4, 0.26]}, "highest_power_factor_over_relaxation_time_1e10_W_per_m_K2_s": {"300 K": 0.63, "600 K": 0.95, "900 K": 0.82}, "doping_at_that_power_factor_per_cm3": {"300 K": 7e+20, "600 K": 8e+20, "900 K": 1e+21}, "seebeck_coefficient_at_that_power_factor_microvolt_per_K": {"300 K": 10, "600 K": 12, "900 K": 11}, "overlap_of_these_bands_eV": 0.38}, "structure": {"cell": {"a": 5.374, "b": 12.63, "c": 4.708}, "sites": [["Ba", "4c", 0, 0.1344, 0.25], ["Sn", "4c", 0, 0.4274, 0.25]], "relaxed_in": "r²SCAN", "starting_structure": "a measured one from the Crystallography Open Database"}, "ground_state": {"method": "r²SCAN", "program": "dft", "energy_above_hull_meV_per_atom": 0, "magnetic_order": "none"}, "notes_on_the_results": {"notes": ["The bands are r²SCAN's, corrected by a fit to HSE06's own levels at 84 k-points. Near the edges the fit misses a point that is left out of it by about 11 meV, on average.", "The bands have an overlap of 0.38 eV, against an overlap of 0.35 eV in r²SCAN with spin–orbit coupling. A narrow gap or an overlap can change much with the method, and these results with it.", "Within 0.3 eV of their top, the valence bands have maxima at a point near k = (0, 0.53, 0.13) (4 valleys). Here k is in the reciprocal axes of the conventional cell. Valleys with a barrier of under 15 meV between them count as one.", "If the real crystal has a gap, even HSE06 may leave it too narrow or closed, since the structure was relaxed without one, which can move the bonds that set it.", "The undoped crystal's own electrons and holes change the coefficient by 10 μV/K or more up to 10²⁰ per cm³ at 300 K, up to 10²⁰ at 600 K and up to 10²¹ at 900 K, and the second set's often at heavier doping and lower temperature too. Those values, of which some even have their sign reversed, hang on the overlap, and on giving electrons and holes the same relaxation time.", "The undoped values hang on the overlap, and the coefficient above all on the assumption that electrons and holes have the same relaxation time. At 300, 600 and 900 K the two sets disagree even in its sign, so the bands alone don't settle it.", "The highest power factor is sought among the dopings of 10¹⁷ to 10²¹ per cm³ that give the coefficient the carriers' own sign, and leave the Fermi level within 0.5 eV of the overlap. At 900 K it is still rising at one of those limits. At 300, 600 and 900 K its coefficient is under 100 μV/K in size, so the carriers' own conduction of heat would leave a poor thermoelectric."]}, "run_times": {"this_property": ["r²SCAN+SOC single point with band energies, 11 runs (4 atoms, 336 k-points): from 10 s (bands at 50 k-points) to 23 s (bands at 130 k-points) on 16 vCPUs (AMD EPYC), summing to 2.9 min.", "Gaussian-process model of a hybrid's correction to the bands, 4 runs: 1 to 2 s each on 4 vCPUs (AMD EPYC), summing to 7 s.", "HSE06+SOC single point with band energies, 3 runs (4 atoms, 48 k-points, light settings): from 6.3 min (bands at 20 k-points) to 8.0 min (bands at 28 k-points) on 16 vCPUs (AMD EPYC), summing to 21 min.", "BoltzTraP2, band interpolation and Boltzmann transport (4 atoms, 6 bands, 795 irreducible k-points): 21 s on 4 vCPUs (AMD EPYC).", "BoltzTraP2, band interpolation and search for valleys (4 atoms, 6 bands, 795 irreducible k-points): 18 s on 4 vCPUs (AMD EPYC).", "Together these used 6.4 vCPU-hours."]}}